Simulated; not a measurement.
{"material": "amorphous Ti₅₆Nb₄₄ oxide", "nominal_atomic_percent": {"Nb": 13.66, "O": 68.94, "Ti": 17.39}, "how_its_cells_were_made": "The learned potential PET-MAD-S 1.6 cooled 6 melts of about 102 atoms (starting temperature 3300 to 3800 K) at 73 to 84 K/ps, with its pressure corrected to DFT's, to 45% of their starting temperature, and then to 300 K in a few ps. VASP, in r²SCAN+rVV10 without spin, then relaxed each glass's atoms and volume at 0 K. Springs kept the hot anions from pairing. So fast a quench leaves more disorder than a real glass has, and the composition may really crystallise or unmix.", "cell": "Number 6 of 6. One cell's values scatter about the glass's.", "atoms_in_the_cell": {"Nb": 14, "O": 71, "Ti": 18}, "structure": {"method": "A learned potential's quench, last relaxed in r²SCAN+rVV10 by our DFT code.", "cubic_cell_side_angstrom": 10.848, "positions_angstrom": {"Nb": [[9.9, 3.75, 9.42], [4.65, 1.26, 7.48], [5.14, 7.44, 0.21], [7.54, 0.51, 5.69], [1.08, 9.37, 6.8], [7.95, 0.97, 8.87], [9.06, 10.62, 2.53], [10.38, 9.78, 9.68], [0.26, 1.69, 6.7], [7.6, 5.35, 7.77], [3.12, 3.24, 5.21], [2.04, 7.01, 2.18], [10.21, 7.76, 3.95], [8.76, 7.84, 0.93]], "O": [[3.37, 5.83, 2.89], [4.35, 2.94, 3.58], [5.05, 9.77, 3.92], [10.49, 8.6, 8.04], [8.25, 3.57, 3.66], [8.52, 10.5, 4.4], [9.52, 9.72, 0.75], [6.52, 1.39, 7.45], [8.73, 8.43, 2.85], [2.56, 4.24, 9.33], [7.14, 10.54, 2.14], [5.9, 3.72, 10.31], [2.51, 8.88, 5.49], [9.69, 7.81, 10.03], [1.18, 1.42, 1.77], [4.25, 9.4, 0.31], [10.65, 5.44, 10.14], [9.6, 0.76, 9.74], [7.08, 8.16, 0.52], [1.25, 6.97, 4.07], [3.19, 2.94, 0.83], [2.68, 8.68, 2.51], [10.18, 1.28, 3.29], [4.81, 0.86, 1.74], [6.65, 1.75, 4.66], [9.54, 6.11, 4.47], [2.72, 5.02, 5.54], [6.77, 1.06, 10.33], [4.83, 8.29, 7.05], [1.22, 7.12, 6.82], [5.81, 4.8, 7.84], [0.84, 0.19, 5.48], [7.47, 7.15, 7.36], [9.12, 3.72, 0.46], [7.76, 9.98, 8.53], [4.62, 10.64, 8.72], [1.56, 7.0, 9.26], [5.7, 8.04, 9.39], [6.58, 3.05, 1.84], [1.12, 9.56, 10.36], [9.75, 5.31, 7.94], [2.41, 9.32, 8.1], [4.6, 2.86, 6.24], [4.31, 7.29, 4.87], [2.05, 2.31, 6.56], [0.22, 2.75, 8.32], [5.97, 5.84, 1.08], [4.33, 5.88, 9.89], [7.79, 5.38, 9.71], [0.07, 9.74, 3.08], [6.44, 9.9, 6.21], [5.15, 7.96, 2.18], [10.41, 3.02, 5.56], [8.65, 5.97, 1.35], [6.03, 5.12, 3.93], [0.45, 2.96, 10.78], [8.74, 1.36, 1.42], [2.01, 2.31, 3.92], [0.36, 0.03, 7.92], [8.32, 3.02, 8.71], [2.86, 0.15, 3.02], [2.48, 0.77, 10.04], [10.43, 8.66, 5.49], [1.56, 5.39, 1.03], [3.97, 2.41, 8.84], [3.14, 7.21, 0.55], [7.97, 4.42, 6.17], [10.84, 7.09, 1.93], [3.88, 0.19, 6.15], [10.66, 3.98, 2.52], [8.98, 1.06, 6.83]], "Ti": [[6.62, 1.2, 1.28], [10.39, 2.37, 1.64], [3.18, 10.02, 9.7], [6.37, 3.37, 3.65], [3.23, 1.93, 2.4], [4.41, 9.32, 5.57], [10.74, 6.81, 8.62], [2.42, 5.83, 10.27], [7.18, 4.61, 0.47], [1.03, 0.41, 3.5], [9.24, 4.3, 4.89], [10.45, 5.21, 1.21], [6.41, 8.65, 7.81], [4.97, 6.52, 3.38], [2.26, 2.56, 10.22], [4.24, 9.83, 2.31], [2.42, 6.89, 5.52], [4.68, 4.19, 9.14]]}}, "density": {"method": "The volume that VASP's r²SCAN+rVV10 gave after the learned potential's quench.", "known_error": "It was 4% from the measured density (root mean square) in 45 oxide glasses and dense films.", "g_per_cm3": 4.29}, "thermal_conductivity": {"method": "Calculated by the harmonic theory of Allen and Feldman, in r²SCAN+rVV10 without spin, by our plane-wave PAW DFT code. That relaxed the cell's atoms again at its volume, to 0.003 eV/Å, and found its force constants by perturbation theory, at 500 eV and Γ. They were interpolated to 4×4×4 wavevectors, with the long-ranged forces of the Born charges. A mode's diffusivity sums its couplings to the others by the heat flux, and we gave that sum's delta function a Gaussian's standard deviation of 1.2 meV, which is four spacings of the lower half of the modes. The modes have Bose–Einstein statistics, and the structure is frozen at every temperature. Anharmonicity, the long free paths of sound waves, any electrons' heat and a film's interfaces are left out.", "known_error": "It usually reads low, and it failed its check on films. For about 55 bulk oxide glasses at room temperature, it gave a median 0.8 of the measured value, and 0.65 to 1.1 for eight in ten. About a quarter of those were measured as diffusivities, which we multiplied by our own heat capacities. For 19 oxide and nitride films the median was 0.8 too, but that range was 0.5 to 1.6, and it predicted the changes between one laboratory's films no better than assuming none. In–Zn and In–Ga–Zn oxides read 0.45 to 0.75, and no oxide of Hf or Zr could be checked. Other temperatures are nearly unchecked, and the cold values can be much lower still, as Si₃N₄'s was at 100 K.", "at_300_k_w_per_m_k": 0.991, "along_x_y_and_z_at_300_k_w_per_m_k": [0.874, 1.07, 1.02], "by_temperature_w_per_m_k": {"100 K": 0.47, "150 K": 0.669, "200 K": 0.813, "250 K": 0.916, "300 K": 0.991, "400 K": 1.09, "500 K": 1.14, "600 K": 1.18}}, "dielectric_response": {"method": "Perturbation theory in r²SCAN+rVV10 by our DFT code, on a shifted 2×2×2 mesh, with the ions' part from the harmonic modes at Γ. One soft mode can dominate that part in a cell.", "known_error": "These weren't themselves checked against measurements. In 356 oxide cells both constants were a median 2% above those of a method in VASP, whose static constant erred by about 25% against measured oxides. That one was 1.6 to 1.8 times too high for five of nine films with much La or Zr, and only 0.4 to 0.6 of the four highest measured constants, those of Nb₂O₅, SrTa₂O₆, LaLuO₃ and a bismuth borate.", "electronic_dielectric_constant": 5.24, "static_dielectric_constant": 25.4, "mean_born_charges_e": {"Nb": 6.34, "O": -2.6, "Ti": 5.31}}, "run_times": ["r²SCAN+rVV10 relaxation, perturbation theory with a field and Allen–Feldman sums in our DFT code (103 atoms): 675 s on 16 vCPUs (AMD EPYC)."]}